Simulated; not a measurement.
{"formula": "BaAgCuSe2", "space_group": "Cmme", "property": "relaxed structure and formation energy", "method": {"name": "r²SCAN+rVV10", "program": "dft"}, "notes": ["A learned potential took the relaxation's first steps, and DFT finished it. No distortion of lower symmetry was looked for, except any that an order of spins or orbitals brings, so the crystal may be unstable against one.", "The hull is built from a list of measured and predicted phases of these elements, in the same method. Most of those were relaxed by a learned potential and then loosely by DFT, which in a few left the potential's cell as it was.", "In our tests the cohesive energies of 22 transition metals missed by 0.4 eV per atom on average, and a compound carries its elements' errors in proportion.", "The formation energy is relative to fcc Ag, bcc Ba, fcc Cu and trigonal Se.", "Our list of phases has no other structure of this formula, so none was compared.", "r²SCAN+rVV10 puts Cu's and Ag's filled d levels too high, so such a compound's gap is typically 0.6 to 1.1 eV too narrow, and can close."], "caution": "Some of these results are doubtful; see the notes after them.", "structure": {"cell": {"a": 5.942, "b": 14.161, "c": 5.688}, "sites": [["Ag", "4a", 0.25, 0, 0], ["Ba", "4g", 0, 0.25, 0.245], ["Cu", "4d", 0, 0, 0.5], ["Se", "8m", 0, 0.1277, 0.7432]], "relaxed_in": "r²SCAN+rVV10", "before_relaxation": {"source": "a calculated one from the Alexandria database", "space_group": "Cmme", "cell": {"a": 6.084, "b": 14.21, "c": 5.807}, "sites": [["Ag", "4a", 0.25, 0, 0], ["Ba", "4g", 0, 0.25, 0.2461], ["Cu", "4d", 0, 0, 0.5], ["Se", "8m", 0, 0.1278, 0.744]]}}, "values": {"formation_energy_eV_per_atom": -1.001, "energy_above_hull_meV_per_atom": 55, "cohesive_energy_eV_per_atom": 3.99, "band_gap_eV": 1.19, "gap_is_direct": false, "least_direct_gap_eV": 1.59, "density_g_per_cm3": 6.48, "volume_Å3_per_atom": 23.93, "magnetic_order": "none", "dimensions_of_bonding": 3, "is_polar": false, "nearest_neighbours_Å": {"Cu–Se": 2.28, "Ag–Se": 2.76, "Ba–Se": 3.32}, "neighbours": {"Ag": "4 Se at 2.76 Å, 2 Ag at 2.97 Å and 4 Cu at 3.21 Å [AgSe₄ tetrahedron, angles 98 to 116°]", "Ba": "8 Se (2 at 3.32, 2 at 3.34 and 4 at 3.44 Å) [BaSe₈ cube]", "Cu": "2 Se at 2.28 Å (180° apart), 2 Cu at 2.97 Å and 4 Ag at 3.21 Å", "Se": "1 Cu at 2.28 Å, 2 Ag at 2.76 Å and 4 Ba (1 at 3.32, 1 at 3.34 and 2 at 3.44 Å)"}, "shortest_distances_of_other_pairs_Å": {"Ba–Cu": 3.83}, "lowest_mixture_of_other_formulas": [{"formula": "BaCuSe2", "space_group": "P4/nmm", "share_of_atoms": 0.8, "formation_energy_eV_per_atom": -1.32, "structure_is_by_analogy": true}, {"formula": "Ag", "share_of_atoms": 0.2}], "energy_above_that_mixture_meV_per_atom": 55}, "notes_on_the_results": {"notes": ["In a separate calculation of its elastic constants at 0 K, a strain lowered the structure's energy, so it came out mechanically unstable. These values are for it undistorted.", "Through its 4 Se, Ag shares edges with 2 Ag and 4 Ba, and corners with 8 Ba. Through its 8 Se, Ba shares faces with 4 Ba, edges with 4 Ag and 4 Ba, and corners with 8 Ag. That count leaves out Cu.", "No moments survive from a start with parallel spins.", "The band gap is indirect, from the zone-boundary point k = (0, 0, 0.5) to the zone-boundary point k = (0, 1, 0). The least direct gap lies at the zone-boundary point k = (0, 0, 0.5). Here k is in the reciprocal axes of the conventional cell."], "on_the_method": {"known_error": "On compounds with a large volume per atom in our tests, it missed measured formation enthalpies by 0.06 eV per atom and volumes by 1.7% on average. Its competing phases and elements may have used any of our builds. Put on one zero, their energies agreed within 0.13 meV per atom in nine of ten, but about one magnetic run in fifty ended in another state."}}, "run_times": {"relaxation_and_ground_state": ["The learned potential PET-MAD, first guess at the structure, which DFT may not use (10 atoms): 12 s on 4 vCPUs (AMD EPYC).", "r²SCAN+rVV10 single point, 2 runs (10 atoms): 13 s (36 k-points, spin-polarised) and 17 s (160 k-points) on 4 vCPUs.", "r²SCAN+rVV10 relaxation (10 atoms, 36 k-points, 5 steps): 13 s on 4 vCPUs (Intel Xeon).", "r²SCAN+rVV10 single point with band energies (10 atoms, 36 k-points, bands at 63 k-points): 8 s on 16 vCPUs (AMD EPYC).", "r²SCAN+rVV10 single point with band energies, 2 runs (10 atoms, 36 k-points): 13 s (bands at 22 k-points) and 22 s (bands at 27 k-points) on 4 vCPUs.", "Together these used 8.1 vCPU-minutes."]}}